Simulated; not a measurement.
{"formula": "SrNiTeO6", "space_group": "P312", "property": "Seebeck coefficient against doping and temperature", "of": {"carriers": "holes"}, "method": {"name": "Boltzmann equation at a constant relaxation time, on HSE06's bands with spin–orbit coupling", "program": "The DFT code and BoltzTraP2 26.3.1", "known_error": "In our only tests with gaps over 1 eV in r²SCAN, on three oxides and TiCoSb, whose gaps reach 2.2 eV, it fell short of all 14 measured coefficients, typically by a third. Our tests had bands that were fitted to HSE06's levels at fewer k-points."}, "notes": ["Each mass is that of one parabolic band with as many holes and the same conductivity or Seebeck coefficient.", "The values without an axis are for grains of all orientations side by side.", "While one sign of carrier conducts, the coefficient depends on how the relaxation time changes with energy, and not on its length. The second set of values has scattering in proportion to the density of states, which in doped crystals missed measurements by more, nearly always falling short, and sometimes had the wrong sign.", "Doping only moves the Fermi level in the static crystal's bands, which is crude at 10²¹ per cm³. Phonon drag and polarons are left out, and whether the crystal can be so doped or so heated isn't calculated.", "The remaining notes are on the crystal's structure and ground state.", "In a compound of low-spin Fe, Co or Ni without moments, the gap in r²SCAN+U can be too wide as well as too narrow."], "caution": "Some of these results are doubtful; see the notes after them.", "structure": {"cell": {"a": 5.012, "c": 5.459}, "sites": [["Sr", "1a", 0, 0, 0], ["Ni", "1d", "1/3", "2/3", 0.5], ["Te", "1f", "2/3", "1/3", 0.5], ["O", "6l", 0.0079, 0.3811, 0.6956]], "relaxed_in": "r²SCAN+U (U = 2.4 eV on Ni)", "starting_structure": "a calculated one from the Alexandria database"}, "values": {"net_doping_per_cm3": [1e+18, 1e+19, 1e+20, 1e+21], "seebeck_coefficient_microvolt_per_K": {"300 K": [782, 584, 387, 200], "600 K": [856, 657, 459, 262], "900 K": [887, 689, 491, 292]}, "seebeck_coefficient_with_scattering_by_density_of_states_microvolt_per_K": {"300 K": [710, 511, 316, 140], "600 K": [819, 621, 423, 232], "900 K": [869, 671, 473, 277]}, "seebeck_coefficient_by_axis_microvolt_per_K": {"a": {"300 K": [786, 588, 390, 203], "600 K": [866, 667, 469, 273], "900 K": [900, 702, 503, 305]}, "c": {"300 K": [778, 580, 383, 195], "600 K": [842, 644, 446, 248], "900 K": [868, 670, 472, 272]}}, "conductivity_over_relaxation_time_1e18_per_ohm_m_s": {"300 K": [0.0038, 0.038, 0.38, 3.6], "600 K": [0.0029, 0.029, 0.28, 2.7], "900 K": [0.0023, 0.023, 0.23, 2.2]}, "conductivity_over_relaxation_time_by_axis_1e18_per_ohm_m_s": {"a": {"300 K": [0.0031, 0.031, 0.31, 2.9], "600 K": [0.0024, 0.024, 0.24, 2.3], "900 K": [0.0021, 0.021, 0.21, 2.0]}, "c": {"300 K": [0.0054, 0.053, 0.53, 4.9], "600 K": [0.0037, 0.037, 0.37, 3.5], "900 K": [0.0028, 0.028, 0.28, 2.7]}}, "fermi_level_below_the_valence_band_top_eV": {"300 K": [-0.17, -0.11, -0.05, 0.02], "600 K": [-0.4, -0.28, -0.16, -0.04], "900 K": [-0.65, -0.47, -0.29, -0.11]}, "conductivity_mass_in_electron_masses": {"300 K": [7.3, 7.3, 7.4, 7.9], "600 K": [9.9, 9.9, 9.9, 10], "900 K": [12, 12, 12, 13]}, "seebeck_mass_in_electron_masses": {"300 K": [9.4, 9.4, 9.4, 9.6], "600 K": [8.3, 8.3, 8.2, 8.1], "900 K": [7.0, 7.0, 7.0, 6.9]}, "highest_power_factor_over_relaxation_time_1e10_W_per_m_K2_s": {"300 K": 14, "600 K": 19, "900 K": 19}, "doping_at_that_power_factor_per_cm3": {"300 K": 1e+21, "600 K": 1e+21, "900 K": 1e+21}, "seebeck_coefficient_at_that_power_factor_microvolt_per_K": {"300 K": 200, "600 K": 262, "900 K": 292}, "gap_of_these_bands_eV": 3.19}, "ground_state": {"method": "r²SCAN+U", "program": "dft", "energy_above_hull_meV_per_atom": 5, "magnetic_order": "none"}, "notes_on_the_results": {"notes": ["The holes are so heavy that they may hop rather than move in bands, which the calculation assumes.", "HSE06's levels were calculated at every k-point. A rough fit to them, from r²SCAN's bands, served only to choose the first of those k-points.", "The bands have a gap of 3.19 eV, against a gap of 1.67 eV in r²SCAN with spin–orbit coupling.", "Within 0.3 eV of their top, the valence bands have maxima at a point near k = (0.33, 0.33, 0.04) (2 valleys, in one spin–orbit branch), at M (3 valleys, in one spin–orbit branch, 0.03 eV lower), at a point near k = (0.33, 0.33, 0.21) (2 valleys, in one spin–orbit branch, 0.06 eV lower), at a point near k = (0.33, 0.33, 0.15) (2 valleys, in one spin–orbit branch, 0.08 eV lower) and further off at other points. Here k is in the reciprocal axes of the conventional cell. Valleys with a barrier of under 15 meV between them count as one. Where the coupling parts the spins, a valley that is named for a point may lie beside it. Where two bands cross, the interpolation can make the crossing look like a valley.", "The sums count the calculated bands' states within 1.2 eV of the band edges, with BoltzTraP2's limit on the Fermi function's argument (fd._FD_XMAX) set to 60. For the second set, our script finds the mean squared velocity at each energy in bins of 0.005 meV, on up to eight randomly shifted k-meshes.", "BoltzTraP2 interpolated the bands from 83 k-points that symmetry leaves distinct, and misses further points near the edges by about 1 meV. As a check, the sums were repeated with those further points in the interpolation, with other random shifts. That changes the given tables of Seebeck coefficients and conductivities by 2% or less, with a coefficient's size taken as at least 86 μV/K and at most 500.", "The highest power factor is sought among the dopings of 10¹⁷ to 10²¹ per cm³ that give the coefficient the carriers' own sign, and leave the Fermi level within 0.5 eV of the gap. At 300, 600 and 900 K it is still rising at one of those limits."]}, "run_times": {"this_property": ["r²SCAN single point, 2 runs (9 atoms): 5 s (81 k-points) and 11 s (448 k-points) on 4 vCPUs (AMD EPYC).", "r²SCAN single point with band energies, 3 runs (9 atoms, 81 k-points): from 7 s (bands at 25 k-points) to 13 s (bands at 63 k-points) on 4 vCPUs (AMD EPYC), summing to 31 s.", "r²SCAN+SOC single point with band energies, 2 runs (9 atoms, 81 k-points): 8 s (bands at 50 k-points) and 12 s (bands at 55 k-points) on 16 vCPUs (AMD EPYC).", "r²SCAN+SOC single point with band energies, 2 runs (9 atoms, 81 k-points): 18 s (bands at 13 k-points) and 20 s (bands at 8 k-points) on 4 vCPUs (AMD EPYC).", "Gaussian-process model of a hybrid's correction to the bands, 4 runs: 1 to 3 s each on 4 vCPUs (AMD EPYC), summing to 7 s.", "HSE06+SOC single point with band energies, 3 runs (9 atoms, 4×4×4 k-mesh, light settings): from 71 s to 1.8 min (both of those: bands at 12 k-points) on 16 vCPUs, summing to 4.4 min.", "HSE06+SOC single point with band energies, 2 runs (9 atoms, 4×4×4 k-mesh, light settings): 3.5 min (bands at 10 k-points) and 8.8 min (bands at 109 k-points) on 16 vCPUs (Intel Xeon).", "BoltzTraP2, band interpolation and Boltzmann transport, 2 runs (9 atoms, 20 bands): 50 s (83 irreducible k-points) and 58 s (119 irreducible k-points) on 4 vCPUs (Intel Xeon).", "BoltzTraP2, band interpolation and search for valleys (9 atoms, 20 bands, 83 irreducible k-points): 4 s on 4 vCPUs (Intel Xeon).", "Together these used 4.8 vCPU-hours."]}}